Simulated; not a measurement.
{"formula": "NaOsO3", "space_group": "Pnma", "property": "the elastic constants, and the bulk, shear and Young's moduli", "method": {"name": "small strains, starting from the crystal as relaxed in rVV10", "program": "VASP 6.6.1", "run_in": "rVV10", "as_run": ["VASP strained the relaxed crystal, in rVV10."], "in_general": "The cell is strained slightly along each independent direction, its atoms are relaxed, and the elastic constants are read from the stresses, in the ground state's own method and magnetic order. The moduli are Hill's means for a dense polycrystal at 0 K. They say how a perfect crystal gives at first, and nothing of when it yields or breaks. Our DFT code, VASP or ABINIT gives the forces and stresses, and our own scripts fit the constants to them. Outside our DFT code they also relax the atoms, and they correct VASP's stress for its cutoff."}, "notes": ["VASP strained the relaxed crystal, in rVV10."], "values": {"bulk_modulus_in_GPa": 154, "shear_modulus_in_GPa": 87, "Young's_modulus_in_GPa": 219}, "structure": {"cell": {"a": 5.442, "b": 7.646, "c": 5.373}, "sites": [["Na", "4c", 0.0415, 0.25, 0.4898], ["Os", "4a", 0, 0, 0], ["O", "4c", 0.4861, 0.25, 0.5899], ["O", "8d", 0.2053, 0.5455, 0.7036]], "relaxed_in": "rVV10", "starting_structure": "a calculated one from the Materials Project"}, "notes_on_the_results": {"notes": ["Elastic constants in GPa (atoms relaxed under strains of about 1%, x along a and y in the plane of a and b): C₁₁ = 269, C₁₂ = 72.8, C₁₃ = 138, C₂₂ = 338, C₂₃ = 55.7, C₃₃ = 246, C₄₄ = 63.6, C₅₅ = 135, C₆₆ = 69.4.", "A polycrystal, by Hill's mean: bulk modulus 154 GPa, shear modulus 86.9 GPa, Young's modulus 219 GPa, Poisson's ratio 0.26."]}, "run_times": {"this_calculation": ["The learned potential PET-OMat, finite-difference Hessian to precondition DFT's relaxation, 7 runs (20 atoms): 11 to 13 s each on 4 vCPUs (AMD EPYC), summing to 80 s.", "VASP, rVV10 relaxation in a fixed cell for the elastic constants, 7 runs (20 atoms, 968 k-points, spin-polarised): from 38 min (3 steps) to 2.7 h (4 steps) on 32 vCPUs, summing to 11 h.", "VASP, rVV10 single point for the elastic constants (20 atoms, 968 k-points, spin-polarised): 22 min on 32 vCPUs (AMD EPYC).", "Together these used 361 vCPU-hours."]}}